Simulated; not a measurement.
{"formula": "Sm3Cu3Sb4", "space_group": "I-43d", "property": "refractive index and optical absorption", "method": {"name": "r²SCAN by independent particles, moved to HSE06's gap, without excitons, local fields, phonons or spin–orbit coupling", "program": "our DFT code", "known_error": "We have no test with 4f electrons held in the core, and in our tests on 54 other crystals with direct gaps over 1.2 eV, it missed the refractive index measured below the gap by 3% on average."}, "notes": ["If p, d or f levels of Sb form a band edge, spin–orbit coupling mixes them, which can brighten a weak or forbidden transition, though not one that parity forbids. The 4f electrons of Sm are held in the core, so every transition from or to them is missing, and the real crystal can absorb light below these onsets.", "The remaining notes are on the crystal's structure and ground state.", "Sm is calculated as trivalent, with its 4f electrons held in the core, so their moment and levels are left out. Its PAW file is pslibrary's, regenerated with an added f projector that was set by agreement with VASP.", "Sm's empty 4f level may really lie below the conduction band, and narrow the gap.", "With spin–orbit coupling a gap in r²SCAN is usually too narrow, so it needn't be nearer the real one than the gap without.", "The ground state's values with spin–orbit coupling are our DFT code's without it, plus the changes that VASP finds in r²SCAN, since our DFT code can't add it with our PAW files that hold 4f electrons in the core."], "caution": "Some of these results are doubtful; see the notes after them.", "structure": {"cell": {"a": 9.663}, "sites": [["Sm", "12a", 0.375, 0, 0.25], ["Cu", "12b", 0.875, 0, 0.25], ["Sb", "16c", 0.0786, 0.0786, 0.0786]], "relaxed_in": "r²SCAN", "starting_structure": "a calculated one from the Materials Project"}, "values": {"refractive_index_at_long_wavelengths": 4.66, "electronic_permittivity": 21.7, "refractive_index_at_589_nm": 5.1, "abbe_number": null, "onset_of_direct_absorption_at_1_per_μm_eV": 0.75, "onset_above_band_gap_eV": 0.25, "onset_of_direct_absorption_at_10_per_μm_eV": 1.36, "direct_absorption_at_589_nm_per_μm": 60, "efficiency_of_an_ideal_solar_cell_0.5_μm_thick_by_direct_absorption_percent": 13.0}, "ground_state": {"method": "r²SCAN", "program": "our DFT code", "energy_above_hull_meV_per_atom": 0, "magnetic_order_without_4f_moments": "none"}, "notes_on_the_results": {"notes": ["Every transition is moved up by 0.17 eV, which makes the least direct gap 0.59 eV, as in HSE06. The band gap in HSE06 is 0.51 eV, and without phonons nothing is absorbed between the two.", "The transition across r²SCAN's least direct gap, at Γ, is weak: its Kane energy 2|p|²/m is 0.24 eV, as a mean over polarisations. Several states lie at each end, and the Kane energy is summed over those at one end. The first transition at that point whose mean Kane energy is 1 eV or more lies 0.75 eV higher.", "Up to 8 eV, the mean ε₂, smoothed by 0.1 eV, has a peak of 29 at 2.2 eV.", "Light of 589 nm lies above the direct gap, so the index there is the real part of a complex one, which we haven't tested and which can change fast with the wavelength. The index doesn't rise from 656 nm to 486, where it is 5.61 and 4.21, so it has no Abbe number.", "Sunlight (AM1.5G) offers 66.5 mA/cm² above the band gap of 0.51 eV, of which a film 500 nm thick on a mirror, with no reflection at its front, absorbs 57.5 by direct transitions. With only the radiative loss of a perfect absorber with that gap, a film's efficiency would be 13.0%.", "Spin–orbit coupling, which is left out, narrows the least direct gap by an estimated 0.07 eV, and may move the onsets by as much.", "The onsets share the error of HSE06's gap. We have no test on a narrow gap among heavy atoms with 4f electrons in the core, and in our tests on 56 compounds of Tl, Pb or Bi, HSE06 without spin–orbit coupling missed the measured gap by 0.5 eV on average, and was usually too wide.", "The remaining notes are on the crystal's structure and ground state.", "The ground state's band edges weren't searched for again with spin–orbit coupling, so its gap with that may be too wide.", "Without spin–orbit coupling, a narrow gap in r²SCAN of a compound of Sb, Te, Hg or Tl can be too wide as well as too narrow."]}, "run_times": {"this_property": ["Our DFT code, HSE06 single point with band energies (20 atoms, 32 k-points, bands at 1 k-point): 3.3 min on 16 vCPUs (AMD EPYC).", "Our DFT code, r²SCAN single point with independent-particle optics (20 atoms, 5×5×5 k-mesh, 264 bands, k·p interpolation between the k-points): 2.1 min on 4 vCPUs (AMD EPYC).", "Our DFT code, r²SCAN single point with independent-particle optics (20 atoms, 5×5×5 k-mesh, 1 k-point for the optics, 55 empty bands): 61 s on 4 vCPUs (AMD EPYC).", "Together these used 65 vCPU-minutes."]}}